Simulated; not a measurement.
{"formula": "K3B6O10Br", "space_group": "R3m", "property": "infrared spectrum", "method": {"name": "r²SCAN, from the harmonic vibrations at Γ and the Born charges", "program": "dft", "known_error": "In our tests of r²SCAN on 200 measured infrared and Raman lines of 41 crystals, half of the frequencies were within 1.6% and nine in ten within 7%, soft ones worst, but no intensity was compared with a measurement."}, "notes": ["By symmetry, the optical modes are 12A1 + 19E, seen in both Raman and infrared spectra; and 7A2, seen in neither.", "Only a few kinds of bond are examined in naming a mode's motion, so it may also stretch others.", "The lines are at their harmonic, transverse frequencies. Stability away from Γ wasn't calculated. Intensities are areas, averaged over directions and for a mole of the formula as it's written. A relative one has the largest as 100, and is null where symmetry forbids the line. Brackets give the direction of the field that is absorbed. Only the main shares of the kinetic energy are given.", "The remaining notes are on the crystal's structure and ground state.", "The gap in r²SCAN is typically 20 to 30% too narrow, by our tests."], "structure": {"cell": {"a": 10.114, "c": 8.859}, "sites": [["K", "9b", 0.1527, 0.8473, 0], ["B", "9b", 0.1501, 0.8499, 0.5538], ["B", "9b", 0.2461, 0.7539, 0.3359], ["O", "3a", 0, 0, 0.6624], ["O", "9b", 0.2222, 0.7778, 0.4928], ["O", "18c", 0.1002, 0.4328, 0.2572], ["Br", "3a", 0, 0, 0.2205]], "relaxed_in": "r²SCAN", "starting_structure": "a measured one from the Crystallography Open Database"}, "values": {"infrared_active_lines": 31, "strongest_line_cm-1": 1324, "its_intensity_km_per_mol": 4290, "total_intensity_km_per_mol": 15982, "highest_polar_longitudinal_frequency_cm-1": 1436, "lines": [{"frequency_cm-1": 58, "symmetry": "A1 (∥ c)", "relative_intensity": 0, "raman_active": true, "kinetic_energy": "Br 57%, K 21%"}, {"frequency_cm-1": 66, "symmetry": "E (⊥ c)", "relative_intensity": 0, "raman_active": true, "kinetic_energy": "Br 56%, K 19%, O 17%"}, {"frequency_cm-1": 95, "symmetry": "A2", "relative_intensity": null, "raman_active": false, "kinetic_energy": "O 78%"}, {"frequency_cm-1": 110, "symmetry": "A1 (∥ c)", "relative_intensity": 1, "raman_active": true, "kinetic_energy": "K 75%, Br 24%"}, {"frequency_cm-1": 113, "symmetry": "E (⊥ c)", "relative_intensity": 0, "raman_active": true, "kinetic_energy": "O 64%, K 24%"}, {"frequency_cm-1": 123, "symmetry": "E (⊥ c)", "relative_intensity": 1, "raman_active": true, "kinetic_energy": "K 78%, Br 17%"}, {"frequency_cm-1": 133, "symmetry": "E (⊥ c)", "relative_intensity": 2, "raman_active": true, "kinetic_energy": "K 69%, O 23%"}, {"frequency_cm-1": 152, "symmetry": "A1 (∥ c)", "relative_intensity": 2, "raman_active": true, "kinetic_energy": "K 76%, O 18%"}, {"frequency_cm-1": 156, "symmetry": "A2", "relative_intensity": null, "raman_active": false, "kinetic_energy": "K 82%, O 18%"}, {"frequency_cm-1": 168, "symmetry": "E (⊥ c)", "relative_intensity": 4, "raman_active": true, "kinetic_energy": "K 75%, O 19%"}, {"frequency_cm-1": 244, "symmetry": "E (⊥ c)", "relative_intensity": 0, "raman_active": true, "kinetic_energy": "O 87%"}, {"frequency_cm-1": 309, "symmetry": "A1 (∥ c)", "relative_intensity": 0, "raman_active": true, "kinetic_energy": "O 85%"}, {"frequency_cm-1": 314, "symmetry": "A2", "relative_intensity": null, "raman_active": false, "kinetic_energy": "O 82%, B 15%"}, {"frequency_cm-1": 347, "symmetry": "E (⊥ c)", "relative_intensity": 1, "raman_active": true, "kinetic_energy": "O 86%"}, {"frequency_cm-1": 392, "symmetry": "E (⊥ c)", "relative_intensity": 0, "raman_active": true, "kinetic_energy": "O 88%"}, {"frequency_cm-1": 426, "symmetry": "A2", "relative_intensity": null, "raman_active": false, "kinetic_energy": "O 98%"}, {"frequency_cm-1": 484, "symmetry": "A1 (∥ c)", "relative_intensity": 0, "raman_active": true, "kinetic_energy": "O 90%"}, {"frequency_cm-1": 493, "symmetry": "E (⊥ c)", "relative_intensity": 1, "raman_active": true, "kinetic_energy": "O 70%, B 30%"}, {"frequency_cm-1": 557, "symmetry": "A2", "relative_intensity": null, "raman_active": false, "kinetic_energy": "O 65%, B 35%"}, {"frequency_cm-1": 568, "symmetry": "A1 (∥ c)", "relative_intensity": 0, "raman_active": true, "kinetic_energy": "O 85%"}, {"frequency_cm-1": 599, "symmetry": "E (⊥ c)", "relative_intensity": 3, "raman_active": true, "kinetic_energy": "O 70%, B 30%"}, {"frequency_cm-1": 630, "symmetry": "A1 (∥ c)", "relative_intensity": 4, "raman_active": true, "kinetic_energy": "O 73%, B 27%"}, {"frequency_cm-1": 681, "symmetry": "E (⊥ c)", "relative_intensity": 8, "raman_active": true, "kinetic_energy": "O 51%, B 49%"}, {"frequency_cm-1": 716, "symmetry": "A1 (∥ c)", "relative_intensity": 0, "raman_active": true, "kinetic_energy": "B 77%, O 23%"}, {"frequency_cm-1": 731, "symmetry": "E (⊥ c)", "relative_intensity": 14, "raman_active": true, "kinetic_energy": "B 71%, O 29%"}, {"frequency_cm-1": 798, "symmetry": "E (⊥ c)", "relative_intensity": 0, "raman_active": true, "kinetic_energy": "O 92%", "motion": "stretches B–O"}, {"frequency_cm-1": 825, "symmetry": "E (⊥ c)", "relative_intensity": 18, "raman_active": true, "kinetic_energy": "O 61%, B 39%", "motion": "stretches B–O"}, {"frequency_cm-1": 865, "symmetry": "E (⊥ c)", "relative_intensity": 38, "raman_active": true, "kinetic_energy": "O 54%, B 45%", "motion": "stretches B–O"}, {"frequency_cm-1": 953, "symmetry": "A1 (∥ c)", "relative_intensity": 76, "raman_active": true, "kinetic_energy": "B 73%, O 27%", "motion": "stretches B–O"}, {"frequency_cm-1": 973, "symmetry": "A2", "relative_intensity": null, "raman_active": false, "kinetic_energy": "B 65%, O 35%", "motion": "stretches B–O"}, {"frequency_cm-1": 992, "symmetry": "E (⊥ c)", "relative_intensity": 58, "raman_active": true, "kinetic_energy": "B 66%, O 34%", "motion": "stretches B–O"}, {"frequency_cm-1": 1004, "symmetry": "A1 (∥ c)", "relative_intensity": 0, "raman_active": true, "kinetic_energy": "O 55%, B 45%"}, {"frequency_cm-1": 1157, "symmetry": "A1 (∥ c)", "relative_intensity": 1, "raman_active": true, "kinetic_energy": "O 67%, B 33%", "motion": "stretches B–O"}, {"frequency_cm-1": 1179, "symmetry": "E (⊥ c)", "relative_intensity": 24, "raman_active": true, "kinetic_energy": "O 57%, B 43%", "motion": "stretches B–O"}, {"frequency_cm-1": 1324, "symmetry": "E (⊥ c)", "relative_intensity": 100, "raman_active": true, "kinetic_energy": "B 77%, O 23%", "motion": "stretches B–O"}, {"frequency_cm-1": 1326, "symmetry": "A1 (∥ c)", "relative_intensity": 12, "raman_active": true, "kinetic_energy": "B 77%, O 23%", "motion": "stretches B–O"}, {"frequency_cm-1": 1337, "symmetry": "A2", "relative_intensity": null, "raman_active": false, "kinetic_energy": "B 76%, O 24%", "motion": "stretches B–O"}, {"frequency_cm-1": 1430, "symmetry": "E (⊥ c)", "relative_intensity": 2, "raman_active": true, "kinetic_energy": "B 65%, O 35%", "motion": "stretches B–O"}]}, "ground_state": {"method": "r²SCAN", "program": "dft", "energy_above_hull_meV_per_atom": 0, "magnetic_order": "none"}, "notes_on_the_results": {"notes": ["The Born charges, as means over directions and each element's atoms, are 1.17 for K, 2.33 for B, −1.64 for O and −1.06 for Br. A line's dipole needn't follow from the mean Born charges, since their principal values run from 0.75 to 3.07 for B and from −2.91 to −0.91 for O."]}, "run_times": {"this_property": ["r²SCAN DFPT Γ-point phonons, permittivity and Born charges with their ground state (20 atoms, 54 k-points, further k-points of its own for the field's response): 35 s on 16 vCPUs (AMD EPYC)."]}}